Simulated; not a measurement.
{"formula": "Sr2Cu6P5", "space_group": "I4/mmm", "property": "relaxed structure and formation energy", "method": {"name": "r²SCAN", "program": "dft", "known_error": "On compounds other than oxides and halides in our tests, it missed measured formation enthalpies by 0.06 eV per atom and volumes by 1.6% on average. Its competing phases and elements may have used any of our builds. Put on one zero, their energies agreed within 0.13 meV per atom in nine of ten, but about one magnetic run in fifty ended in another state."}, "notes": ["A learned potential took the relaxation's first steps, and DFT finished it. No distortion of lower symmetry was looked for, except any that an order of spins or orbitals brings, so the crystal may be unstable against one.", "The hull is built from a list of measured and predicted phases of these elements, in the same method. Most of those were relaxed by a learned potential and then loosely by DFT, which in a few left the potential's cell as it was.", "In our tests the cohesive energies of 22 transition metals missed by 0.4 eV per atom on average, and a compound carries its elements' errors in proportion.", "The states at the Fermi level are averaged over about 0.1 eV.", "A label such as Cu1 counts that element's sites, in the structure's order.", "The formation energy is relative to fcc Sr (ferromagnetic in r²SCAN, unlike the real metal; the moments lower that metal by about 8 meV per Sr atom), fcc Cu and black P (measured enthalpies usually start from red P or else from white P, which lies higher).", "Our list of phases has no other structure of this formula, so none was compared."], "structure": {"cell": {"a": 4.092, "c": 24.53}, "sites": [["Sr", "4e", 0, 0, 0.1487], ["Cu", "4d", 0, 0.5, 0.25], ["Cu", "8g", 0, 0.5, 0.0519], ["P", "2a", 0, 0, 0], ["P", "4e", 0, 0, 0.3015], ["P", "4e", 0, 0, 0.3964]], "relaxed_in": "r²SCAN", "before_relaxation": {"source": "a measured one from the Crystallography Open Database", "space_group": "I4/mmm", "cell": {"a": 4.116, "c": 24.649}, "sites": [["Sr", "4e", 0, 0, 0.1489], ["Cu", "4d", 0, 0.5, 0.25], ["Cu", "8g", 0, 0.5, 0.0521], ["P", "2a", 0, 0, 0], ["P", "4e", 0, 0, 0.302], ["P", "4e", 0, 0, 0.3959]]}}, "values": {"formation_energy_eV_per_atom": -0.53, "energy_above_hull_meV_per_atom": 13, "cohesive_energy_eV_per_atom": 3.91, "band_gap_eV": 0.0, "states_at_fermi_level_per_eV_per_atom": 0.19, "unenhanced_sommerfeld_coefficient_mJ_per_K2_per_mol_of_atoms": 0.44, "density_g_per_cm3": 5.75, "volume_Å3_per_atom": 15.8, "magnetic_order": "none", "dimensions_of_bonding": 3, "is_polar": false, "nearest_neighbours_Å": {"P–P": 2.33, "Cu–P": 2.41, "Sr–P": 3.1}, "neighbours": {"Sr": "8 P (4 at 3.10 and 4 at 3.14 Å) and 8 Cu (4 at 3.14 and 4 at 3.22 Å) [2 more P at 3.65 to 3.75 Å]", "Cu1": "4 P at 2.41 Å and 4 Cu at 2.89 Å [CuP₄ tetrahedron, angles 106 to 117°]", "Cu2": "4 P at 2.41 Å and 5 Cu (1 at 2.54 and 4 at 2.89 Å) [CuP₄ tetrahedron, angles 106 to 116°]", "P1": "8 Cu at 2.41 Å", "P2": "1 P at 2.33 Å, 4 Cu at 2.41 Å and 4 Sr at 3.14 Å", "P3": "1 P at 2.33 Å, 4 Cu at 2.41 Å and 4 Sr at 3.10 Å"}, "lowest_mixture_of_other_formulas": [{"formula": "SrCu5P3", "space_group": "Cmcm", "share_of_atoms": 0.586, "formation_energy_eV_per_atom": -0.421, "structure_is_from": "Alexandria"}, {"formula": "Sr2Cu3P4", "space_group": "Ibam", "share_of_atoms": 0.373, "formation_energy_eV_per_atom": -0.734, "structure_is_by_analogy": true}, {"formula": "SrCu2P4", "space_group": "Fddd", "share_of_atoms": 0.041, "formation_energy_eV_per_atom": -0.544, "structure_is_by_analogy": true}], "energy_above_that_mixture_meV_per_atom": 13}, "measured": ["Measured at 293 K: a = 4.116 Å and c = 24.649 Å (Charkin et al., Inorganic Chemistry, 2012; COD 4330062). The relaxed volume is 1.6% smaller. In the measured cell, the relaxed fractional coordinates put every atom within 0.02 Å of its measured place.", "Measured: volume 16.06 Å³/atom (293 K, diffraction)."], "notes_on_the_results": {"notes": ["Through its 8 P, Sr shares faces with 4 Sr, edges with 4 Sr and 8 Cu, and corners with 16 Cu. Through its 4 P, Cu1 shares edges with 4 Sr and 4 Cu, and corners with 8 Sr and 4 Cu (Cu–P–Cu 117°). Through its 4 P, Cu2 shares edges with 2 Sr and 5 Cu, and corners with 4 Sr and 10 Cu (Cu–P–Cu 106 to 180°).", "The relaxed crystal is itself among the listed phases, one from the Materials Project, and the Materials Project or the COD lists a sample in its space group.", "No lower state came from starting with parallel spins."]}, "run_times": {"relaxation_and_ground_state": ["r²SCAN single point, 5 runs (13 atoms): from 10 s (144 k-points, light settings) to 21 s (576 k-points) on 4 vCPUs (AMD EPYC), summing to 73 s.", "r²SCAN relaxation (13 atoms, 243 k-points, 5 steps): 10 s on 16 vCPUs (AMD EPYC).", "r²SCAN single point with band energies (13 atoms, 256 k-points, bands at 106 k-points): 12 s on 16 vCPUs (AMD EPYC).", "Together these used 11 vCPU-minutes."]}}